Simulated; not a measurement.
{"formula": "ScCo2RhB", "space_group": "P4/mmm", "property": "electric field gradients and quadrupole couplings", "method": {"name": "r²SCAN", "program": "dft", "known_error": "In our tests on 74 crystals, none a known magnet or with a U, 83 quadrupole couplings lay typically 10% from the measured ones, but small ones can be far off, and in four salts with nearly degenerate d orbitals Fe's Mössbauer splittings were mostly 1.6 to 3 times too large."}, "notes": ["The gradients are for atoms at rest. Vzz is the tensor's principal value of largest size. A coupling is the size of eQVzz/h, for the isotope's tabulated quadrupole moment Q (Stone, IAEA, INDC(NDS)-0833, 2021).", "The gradients are those of the magnetic state, whose order, uneven filling of the orbitals or slight distortion can give a site a gradient or an asymmetry that the structure's symmetry forbids. Where it makes a site's atoms differ, the largest is given. An NQR line leaves out the hyperfine field of that order, which would split it.", "The remaining notes are on the crystal's structure and ground state.", "r²SCAN puts the magnetic metals Cr, Fe and Co too low in energy beside many of their compounds, so one that has been made can seem unstable, most of all where that element is among its competing phases.", "r²SCAN can give a metal moments that are too large, or that the real one lacks, and can choose the wrong order."], "caution": "Some of these results are doubtful; see the notes after them.", "values": {"sites": {"Sc": {"Vzz_1e21_V_per_m2": 1.24, "asymmetry": 0.0, "isotope": "45Sc", "quadrupole_coupling_size_MHz": 6.58, "highest_NQR_line_MHz": 1.41}, "Co": {"Vzz_1e21_V_per_m2": -7.11, "asymmetry": 0.05, "isotope": "59Co", "quadrupole_coupling_size_MHz": 72.2, "highest_NQR_line_MHz": 15.5}, "Rh": {"Vzz_1e21_V_per_m2": -7.31, "asymmetry": 0.0}, "B": {"Vzz_1e21_V_per_m2": 0.09, "asymmetry": 0.0, "Vzz_axis": "along c (towards a neighbouring Rh)", "isotope": "11B", "quadrupole_coupling_size_MHz": 0.088, "highest_NQR_line_MHz": 0.044}}}, "structure": {"cell": {"a": 3.895, "c": 4.061}, "sites": [["Sc", "1a", 0, 0, 0], ["Co", "2e", 0, 0.5, 0.5], ["Rh", "1c", 0.5, 0.5, 0], ["B", "1d", 0.5, 0.5, 0.5]], "relaxed_in": "r²SCAN", "starting_structure": "a calculated one from the Alexandria database"}, "ground_state": {"method": "r²SCAN", "program": "dft", "energy_above_hull_meV_per_atom": 118, "magnetic_order": "antiferromagnetic"}, "notes_on_the_results": {"notes": ["By Löwdin's projections, B's p orbital along the axis of Vzz holds 0.96 electrons, and the two across it 0.97 each on average. These counts move charge from anions to cations, so they compare only between sites with like neighbours, and to about 0.03 electron. In our tests an imbalance of under 0.2 electron followed the gradient poorly.", "At Sc, Co and Rh, a coarser mesh of k-points may change the gradient by up to a quarter, or by 0.04 × 10²¹ V/m² where it is small."]}, "run_times": {"this_property": ["r²SCAN single point with electric field gradients, 2 runs (10 atoms, spin-polarised): 39 s (1,536 k-points) and 60 s (3,150 k-points) on 16 vCPUs (Intel Xeon).", "r²SCAN single point (10 atoms, 726 k-points, spin-polarised): 75 s on 4 vCPUs (Intel Xeon).", "Together these used 31 vCPU-minutes."]}}